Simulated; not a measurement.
{"formula": "HoInSnCl6", "space_group": "P312", "property": "effective masses", "method": {"name": "r²SCAN+rVV10 without spin–orbit coupling or phonons, as the bare bands' conductivity masses, averaged over each edge's carriers at 300 K", "program": "Our DFT code and BoltzTraP2 26.3.1", "known_error": "We have no test with 4f electrons in the core, and in our tests against HSE06 with spin–orbit coupling, r²SCAN's mean masses were 8% off for the electrons of 12 semiconductors and 13% off for the holes of nine, which were mostly too light."}, "notes": ["A carrier's mass is the harmonic mean over directions.", "The distance to the next band is the least at one k-point, among the states within 0.1 eV of the edge.", "Spin–orbit coupling on its heavy atoms can change the masses markedly.", "Real 4f levels, which are left out, can lie within the gap, and then take the place of a band edge.", "Coordinates of k are in the reciprocal axes of the conventional cell.", "The remaining notes are on the crystal's structure and ground state.", "Ho is calculated as trivalent, with its 4f electrons held in the core, so their moment and levels are left out. Its PAW file is pslibrary's, regenerated with an added f projector that was set by agreement with VASP.", "The gap in r²SCAN+rVV10 is usually too narrow, but the 4f levels that are left out, above all Pr's and Tb's, can really lie inside a wide gap, and make the real one narrower still.", "With spin–orbit coupling a gap in r²SCAN+rVV10 is usually too narrow, so it needn't be nearer the real one than the gap without.", "The ground state's values with spin–orbit coupling are our DFT code's without it, plus the changes that VASP finds in r²SCAN, since our DFT code can't add it with our PAW files that hold 4f electrons in the core."], "caution": "Some of these results are doubtful; see the notes after them.", "structure": {"cell": {"a": 7.175, "c": 6.362}, "sites": [["Ho", "1a", 0, 0, 0], ["In", "1d", "1/3", "2/3", 0.5], ["Sn", "1e", "2/3", "1/3", 0], ["Cl", "6l", 0.3118, 0.0253, 0.2367]], "relaxed_in": "r²SCAN+rVV10", "starting_structure": "a calculated one from the Alexandria database"}, "values": {"electron_mass_mₑ": 1.6, "electron_masses_by_direction_mₑ": {"in the ab plane": 1.6, "along c": 1.4}, "electron_density_of_states_mass_mₑ": 2.9, "effective_density_of_conduction_states_at_300_K_per_cm3": 1.3e+20, "conduction_bottom_at": "near k = (0.33, 0.33, 0.03)", "distance_to_the_next_conduction_band_eV": 0.12, "hole_mass_mₑ": 1.6, "hole_masses_by_direction_mₑ": {"in the ab plane": 1.2, "along c": 3.5}, "hole_density_of_states_mass_mₑ": 1.8, "effective_density_of_valence_states_at_300_K_per_cm3": 6e+19, "valence_top_at": "Γ", "distance_to_the_next_valence_band_eV": 0.92}, "ground_state": {"method": "r²SCAN+rVV10", "program": "our DFT code", "energy_above_hull_meV_per_atom": 59, "magnetic_order_without_4f_moments": "none"}, "notes_on_the_results": {"notes": ["The conduction band comes within 0.02 eV of its bottom at Γ too.", "HSE06 puts a band edge in another valley, so the masses may differ from these.", "The remaining notes are on the crystal's structure and ground state.", "The ground state's band edges weren't searched for again with spin–orbit coupling, so its gap with that may be too wide."]}, "run_times": {"this_property": ["Our DFT code, r²SCAN+rVV10 single point with band energies, 2 runs (9 atoms, 4×4×4 k-mesh): 10 s (bands at 1 k-point) and 16 s (bands at 37 k-points) on 4 vCPUs (Intel Xeon).", "Our DFT code, r²SCAN+rVV10 single point with band energies, 4 runs (9 atoms, 4×4×4 k-mesh): from 12 s (bands at 130 k-points) to 26 s (bands at 320 k-points) on 16 vCPUs (Intel Xeon), summing to 69 s.", "BoltzTraP2, band interpolation and Boltzmann transport (9 atoms, 5 bands, 318 irreducible k-points): 7 s on 4 vCPUs (AMD EPYC).", "Together these used 21 vCPU-minutes."]}}